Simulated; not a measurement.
{"formula": "AgMg2AlS4", "space_group": "I-42m", "property": "infrared spectrum", "method": {"name": "r²SCAN, from the harmonic vibrations at Γ and the Born charges", "program": "dft", "known_error": "In our tests of r²SCAN on 200 measured infrared and Raman lines of 41 crystals, half of the frequencies were within 1.6% and nine in ten within 7%, soft ones worst, but no intensity was compared with a measurement."}, "notes": ["By symmetry, the optical modes are 2A1 + 2B1, seen in Raman spectra alone; 4B2 + 6E, seen in both Raman and infrared spectra; and A2, seen in neither.", "The lines are at their harmonic, transverse frequencies. Stability away from Γ wasn't calculated. Only some are described one by one, mostly the strongest. Intensities are areas, averaged over directions and for a mole of the formula as it's written. A relative one has the largest as 100. Brackets give the direction of the field that is absorbed. Only the main shares of the kinetic energy are given. A line with no motion named may still stretch bonds.", "The remaining notes are on the crystal's structure and ground state.", "r²SCAN puts Cu's and Ag's filled d levels too high, so such a compound's gap is typically 0.6 to 1.1 eV too narrow, and can close."], "caution": "Some of these results are doubtful; see the notes after them.", "structure": {"cell": {"a": 5.718, "c": 10.75}, "sites": [["Ag", "2a", 0, 0, 0], ["Mg", "4d", 0, 0.5, 0.25], ["Al", "2b", 0, 0, 0.5], ["S", "8i", 0.2265, 0.2265, 0.3772]], "relaxed_in": "r²SCAN", "starting_structure": "a calculated one, made by putting other elements into a structure from the Materials Project or the Crystallography Open Database and relaxing it with the learned potential PET-OMat"}, "values": {"infrared_active_lines": 10, "strongest_line_cm-1": 430, "its_intensity_km_per_mol": 983, "total_intensity_km_per_mol": 2981, "highest_polar_longitudinal_frequency_cm-1": 478, "lines": [{"frequency_cm-1": 64, "symmetry": "E (⊥ c)", "relative_intensity": 0, "raman_active": true, "kinetic_energy": "Ag 50%, S 29%, Mg 20%"}, {"frequency_cm-1": 177, "symmetry": "E (⊥ c)", "relative_intensity": 4, "raman_active": true, "kinetic_energy": "S 45%, Mg 27%, Al 25%"}, {"frequency_cm-1": 193, "symmetry": "E (⊥ c)", "relative_intensity": 11, "raman_active": true, "kinetic_energy": "S 70%, Mg 17%"}, {"frequency_cm-1": 237, "symmetry": "B2 (∥ c)", "relative_intensity": 12, "raman_active": true, "kinetic_energy": "S 81%"}, {"frequency_cm-1": 324, "symmetry": "B2 (∥ c)", "relative_intensity": 48, "raman_active": true, "kinetic_energy": "Mg 77%, S 18%"}, {"frequency_cm-1": 326, "symmetry": "E (⊥ c)", "relative_intensity": 2, "raman_active": true, "kinetic_energy": "Mg 71%, S 25%"}, {"frequency_cm-1": 349, "symmetry": "E (⊥ c)", "relative_intensity": 88, "raman_active": true, "kinetic_energy": "S 51%, Mg 49%"}, {"frequency_cm-1": 430, "symmetry": "E (⊥ c)", "relative_intensity": 100, "raman_active": true, "kinetic_energy": "Al 60%, S 40%", "motion": "stretches Al–S"}, {"frequency_cm-1": 436, "symmetry": "B2 (∥ c)", "relative_intensity": 39, "raman_active": true, "kinetic_energy": "Al 60%, S 40%", "motion": "stretches Al–S"}], "all_absorbing_lines_cm-1": [64, 67, 177, 193, 237, 324, 326, 349, 430, 436], "their_relative_intensities": [0, 0, 4, 11, 12, 48, 2, 88, 100, 39]}, "ground_state": {"method": "r²SCAN", "program": "dft", "energy_above_hull_meV_per_atom": 8, "magnetic_order": "none"}, "notes_on_the_results": {"notes": ["The second strongest line, at 349 cm⁻¹, is 88% as strong as the strongest, so a small error could make them change places.", "The Born charges, as means over directions and each element's atoms, are 0.95 for Ag, 1.99 for Mg, 2.52 for Al and −1.86 for S."]}, "run_times": {"this_property": ["r²SCAN DFPT Γ-point phonons, permittivity and Born charges with their ground state (8 atoms, 75 k-points, 144-point k-mesh for the field's response in a reduced basis): 1.7 min on 16 vCPUs (AMD EPYC)."]}}